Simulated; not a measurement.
{"material": "amorphous SiO₂/largely crystalline HfO₂ with an oxide layer of 50% Mg and 50% Po, at 10.9×10¹⁴ cations/cm²", "family": "thinner and thicker dipole layers between amorphous silica and largely crystalline hafnia", "design": {"dopant": "Mg", "codopant": "Po", "share": 50, "cations": 12}, "added_cations_1e14_per_cm2": {"Mg": 5.44, "Po": 5.44}, "method": "Learned potentials made this structure. NEP89 quenched the two films, and PET-MAD relaxed them, and then, with every mass set to 25 u, melted the middle of the stack at 5000 K, held it at 3200 K for 4.5 ps, cooled it to 1400 K in 9 ps and then to 100 K, and relaxed it. r²SCAN at 500 eV (PAW, Γ point, dipole correction) then relaxed it for up to 12 steps, towards 0.12 eV/Å. Atoms tagged 0 stayed where the potentials put them, and those tagged 2 moved as one body. The undoped stacks' and crystalline oxides' values were calculated beforehand in the DFT code, with the same PAW files. A threshold shift is the vacuum step of a blank, which is the same stack with a layer of HfO₂, less this stack's. The blank's layer has as many cations as this one. What HSE06 adds to the blank is taken from a blank with eight. No cell was tested for whether bonds still join the silica to the hafnia.", "check_against_measurements": "At this dose the method failed its check. With La, Al and Y, mean shifts from the blank were 0.37 V off, where predicting no shift gives 0.29, though the three came out in the measured order. From the stack with no layer, which wasn't the check's zero, they were 0.20 V off. The measured values were interpolated or scaled from other doses, and the other elements and quantities are unchecked at this one. Measured with Mg alone, in other stacks: −0.2 V (Ritzenthaler et al., ICICDT 2015) and −0.5 V (Sato et al., VLSI Symposium 2008), both at unknown doses. No measured shift was compared for Po.", "limits": "There is no silicon channel, gate metal or fixed charge, and the layer was put at the interface by hand. The potentials have no explicit long-range electrostatics. PET-MAD's energies favour large dipoles more than r²SCAN's do, so it probably exaggerates differences between layers. The slab's free faces can set its gap. The melt's height is fixed by an assumed volume for each oxide, which the added thickness mostly repeats.", "note": "This is one small glass. Its step scatters from glass to glass by 0.6 to 1.2 V, depending on the layer, so only the mean of many is a prediction. A state's shares are as the DFT code divides it among the atoms, and another division would give other shares.", "zero_of_the_shifts": "The blank only adds HfO₂ to HfO₂, which should shift nothing, yet its vacuum step lies 0.41 ± 0.05 V from that of the stack with no layer, for an unknown cause. So the zero of these shifts is unsure by about that much, and those from the blank were mostly more negative than the measured ones.", "threshold_shift_of_all_cells_V": {"mean": -0.661, "standard_error": 0.072, "cells": 127, "mean_from_the_stack_with_no_layer": -0.252}, "r2SCAN": {"vacuum_step_hafnia_less_silica_eV": -1.012, "slab_gap_eV": 2.842, "highest_filled_state_shares": {"O": 0.95, "Si": 0.0, "Hf": 0.05, "Po": 0.0, "Mg": 0.0}, "lowest_empty_state_shares": {"O": 0.44, "Si": 0.0, "Hf": 0.06, "Po": 0.49, "Mg": 0.0}, "threshold_shift_V": -0.878, "largest_force_left_eV_per_angstrom": 0.366, "dopants": {"Mg": {"effective_coordination_number": 4.72, "oxygen_bond_angstrom": 2.057, "share_of_its_oxygens_on_Si": 0.52, "share_of_its_oxygens_on_Hf": 0.48}, "Po": {"effective_coordination_number": 3.84, "oxygen_bond_angstrom": 2.095, "share_of_its_oxygens_on_Si": 0.19, "share_of_its_oxygens_on_Hf": 0.62}}, "Si_O_Si_bridges": 38, "oxygens_on_one_Si": 20, "O_O_bonds": 0}, "structure_from_the_learned_potentials": {"cell_angstrom": [10.5, 10.5, 30.0], "elements": "O Si O O O O O O Si Si O O O Si O O O Si O O Si O O O Si Si O Si Si Si Si O O O O O O Si Si O Si O Si O O O O O Si Si O O O Si O O O Si O O Si O Si O O Si Si O O O O O Hf O O O Hf O O O O O O O O O Hf O Hf O O O O O O O Hf O O O O O Hf O Hf O O O Hf O Hf Hf Hf O O O Hf O Hf Hf O O O Hf Hf O Hf O Hf O O Hf O O O Hf O Hf Hf Hf O Hf O O Po Po O O O O O O Po Mg O O Mg Mg O Mg O O Mg Po O O Po O O Po O Mg O O", "tags": "110000110001111101010001101100011000100010010101110001001001010101101000212111222211222212122122111221111212222212121111211221222122111112122111111111111111111111111111111111", "positions_angstrom": [[9.738, 2.521, 14.902], [0.805, 1.094, 9.331], [7.84, 9.416, 5.733], [8.157, 5.403, 7.522], [1.144, 0.239, 5.98], [3.814, 4.537, 5.72], [1.033, 1.974, 16.797], [6.783, 0.909, 9.758], [5.002, 1.686, 6.255], [2.759, 5.348, 6.683], [5.724, 2.92, 5.509], [2.83, 9.734, 17.128], [4.537, 9.978, 10.044], [7.797, 0.09, 17.55], [0.248, 4.139, 12.04], [6.92, 8.94, 10.496], [7.448, 3.324, 9.031], [9.609, 5.271, 11.602], [1.737, 1.59, 8.102], [1.689, 10.42, 14.604], [8.158, 5.497, 5.895], [0.932, 2.723, 5.782], [3.029, 6.828, 6.101], [9.201, 4.991, 10.011], [10.113, 8.274, 11.783], [9.995, 9.21, 8.785], [9.87, 8.614, 10.24], [10.495, 2.53, 11.778], [6.322, 9.556, 6.299], [4.019, 7.942, 6.717], [8.679, 4.283, 8.572], [5.044, 5.62, 10.139], [6.583, 9.942, 13.081], [1.177, 5.092, 6.582], [6.14, 9.698, 7.917], [0.122, 8.522, 5.737], [3.182, 0.043, 12.421], [4.744, 5.787, 8.579], [5.435, 4.437, 5.964], [9.903, 0.354, 8.835], [7.198, 5.653, 18.922], [5.652, 0.36, 5.639], [0.051, 3.935, 6.36], [3.979, 8.216, 13.795], [9.838, 3.474, 7.754], [4.903, 2.662, 10.23], [8.956, 8.503, 7.773], [1.872, 0.255, 10.195], [1.627, 0.084, 13.009], [6.136, 2.314, 9.232], [4.578, 7.365, 8.153], [5.369, 8.294, 5.885], [9.338, 4.465, 5.406], [7.043, 8.742, 12.105], [8.583, 6.984, 5.494], [2.973, 9.179, 6.626], [0.312, 2.368, 10.2], [1.333, 9.26, 6.583], [5.412, 1.902, 7.8], [10.444, 6.683, 11.795], [9.041, 8.372, 6.151], [8.648, 8.45, 12.531], [1.845, 1.586, 6.482], [2.561, 3.516, 14.614], [5.596, 4.886, 7.526], [4.975, 6.999, 13.547], [6.067, 9.968, 9.53], [3.397, 1.702, 6.072], [4.223, 5.639, 12.957], [3.217, 5.222, 8.266], [0.969, 8.95, 8.14], [6.674, 5.241, 5.265], [6.44, 7.71, 24.308], [6.193, 7.399, 12.522], [10.396, 5.971, 24.682], [0.881, 5.587, 19.915], [7.757, 5.597, 14.607], [9.099, 2.41, 21.121], [2.338, 9.468, 24.729], [5.143, 9.459, 24.678], [2.657, 4.212, 22.905], [10.437, 4.223, 22.719], [3.954, 0.822, 18.918], [6.854, 3.848, 14.862], [2.339, 5.962, 24.723], [7.912, 0.713, 22.918], [6.438, 0.71, 24.305], [7.584, 9.464, 24.735], [9.865, 4.194, 20.455], [10.443, 0.714, 22.722], [5.351, 9.486, 15.837], [10.389, 2.475, 24.673], [2.662, 0.712, 22.914], [8.396, 0.405, 16.09], [5.193, 7.704, 22.72], [7.915, 7.717, 22.924], [2.91, 9.491, 19.249], [5.716, 6.413, 14.891], [3.877, 2.288, 21.158], [5.186, 4.209, 22.712], [2.332, 2.466, 24.724], [1.823, 7.961, 19.813], [5.366, 0.865, 20.585], [6.292, 2.533, 20.44], [2.202, 2.32, 18.549], [10.445, 7.728, 22.729], [7.784, 7.633, 15.378], [7.909, 4.218, 22.912], [3.777, 5.961, 23.195], [7.58, 2.464, 24.724], [9.027, 5.967, 23.208], [1.189, 4.216, 24.302], [9.307, 7.334, 16.885], [5.192, 0.706, 22.717], [9.525, 7.68, 18.881], [5.142, 5.955, 24.674], [5.331, 7.846, 20.58], [8.832, 0.374, 18.81], [0.026, 7.509, 20.573], [5.837, 7.737, 16.658], [5.138, 2.462, 24.671], [7.494, 8.963, 17.661], [3.91, 9.478, 21.031], [1.195, 7.717, 24.312], [1.189, 0.716, 24.307], [4.253, 6.045, 21.026], [3.778, 9.463, 23.201], [7.585, 5.96, 24.733], [9.022, 2.468, 23.199], [5.806, 4.866, 18.998], [10.394, 9.475, 24.693], [3.773, 2.463, 23.194], [6.375, 0.833, 17.83], [9.446, 0.201, 13.804], [6.476, 9.608, 20.566], [4.649, 0.549, 16.914], [7.265, 6.346, 17.439], [6.435, 4.211, 24.3], [10.099, 0.835, 20.32], [9.031, 9.467, 23.213], [2.663, 7.715, 22.917], [4.893, 4.017, 20.569], [1.67, 4.244, 17.578], [9.521, 9.398, 20.988], [2.199, 8.218, 15.807], [8.147, 1.717, 13.914], [0.84, 9.211, 12.343], [9.306, 6.026, 21.204], [7.038, 6.954, 19.958], [4.682, 8.296, 18.708], [3.203, 3.932, 19.403], [8.444, 5.322, 12.738], [0.769, 3.744, 15.701], [4.724, 10.094, 13.821], [3.871, 2.489, 17.024], [8.484, 4.69, 19.134], [0.017, 0.5, 15.608], [8.038, 8.836, 19.632], [2.767, 7.237, 10.892], [8.567, 9.23, 14.646], [9.397, 5.595, 15.767], [1.111, 6.936, 17.126], [2.89, 9.153, 10.808], [4.541, 3.425, 15.297], [3.814, 7.101, 16.542], [4.886, 1.418, 14.944], [3.259, 5.394, 11.182], [1.414, 0.391, 19.469], [10.223, 8.833, 15.916], [2.456, 5.85, 18.631], [0.555, 2.728, 19.638], [3.695, 1.156, 10.658], [1.012, 1.549, 12.573], [8.917, 2.299, 12.076]]}, "structure_after_r2SCAN": {"cell_angstrom": [10.5, 10.5, 30.0], "elements": "O Si O O O O O O Si Si O O O Si O O O Si O O Si O O O Si Si O Si Si Si Si O O O O O O Si Si O Si O Si O O O O O Si Si O O O Si O O O Si O O Si O Si O O Si Si O O O O O Hf O O O Hf O O O O O O O O O Hf O Hf O O O O O O O Hf O O O O O Hf O Hf O O O Hf O Hf Hf Hf O O O Hf O Hf Hf O O O Hf Hf O Hf O Hf O O Hf O O O Hf O Hf Hf Hf O Hf O O Po Po O O O O O O Po Mg O O Mg Mg O Mg O O Mg Po O O Po O O Po O Mg O O", "tags": "110000110001111101010001101100011000100010010101110001001001010101101000212111222211222212122122111221111212222212121111211221222122111112122111111111111111111111111111111111", "positions_angstrom": [[9.395, 2.537, 14.793], [0.823, 1.062, 9.32], [7.84, 9.416, 5.733], [8.157, 5.403, 7.522], [1.144, 0.239, 5.98], [3.814, 4.537, 5.72], [0.808, 1.874, 16.449], [6.783, 0.902, 9.764], [5.002, 1.686, 6.255], [2.759, 5.348, 6.683], [5.724, 2.92, 5.509], [2.504, 9.58, 16.837], [4.57, 9.934, 10.082], [7.438, -0.047, 17.226], [0.235, 4.101, 12.032], [6.973, 8.891, 10.388], [7.448, 3.324, 9.031], [9.609, 5.237, 11.575], [1.737, 1.59, 8.102], [1.596, 10.379, 14.493], [8.158, 5.497, 5.895], [0.932, 2.723, 5.782], [3.029, 6.828, 6.101], [9.231, 4.989, 9.983], [10.147, 8.207, 11.731], [9.995, 9.21, 8.785], [9.912, 8.533, 10.197], [10.453, 2.515, 11.692], [6.322, 9.556, 6.299], [4.019, 7.942, 6.717], [8.679, 4.283, 8.572], [5.007, 5.577, 10.134], [6.594, 9.763, 12.999], [1.177, 5.092, 6.582], [6.14, 9.698, 7.917], [0.122, 8.522, 5.737], [3.145, 0.102, 12.361], [4.744, 5.787, 8.579], [5.435, 4.437, 5.964], [9.903, 0.354, 8.835], [6.852, 5.449, 18.436], [5.652, 0.36, 5.639], [0.051, 3.935, 6.36], [3.93, 8.176, 13.262], [9.838, 3.474, 7.754], [4.89, 2.64, 10.218], [8.956, 8.503, 7.773], [1.864, 0.194, 10.182], [1.59, 0.086, 12.905], [6.137, 2.311, 9.231], [4.578, 7.365, 8.153], [5.369, 8.294, 5.885], [9.338, 4.465, 5.406], [7.07, 8.599, 11.975], [8.583, 6.984, 5.494], [2.973, 9.179, 6.626], [0.382, 2.382, 10.146], [1.333, 9.26, 6.583], [5.412, 1.902, 7.8], [10.479, 6.621, 11.812], [9.041, 8.372, 6.151], [8.665, 8.379, 12.409], [1.845, 1.586, 6.482], [2.553, 3.486, 14.277], [5.596, 4.886, 7.526], [4.932, 6.935, 13.269], [6.082, 9.955, 9.518], [3.397, 1.702, 6.072], [4.181, 5.542, 12.783], [3.217, 5.222, 8.266], [0.969, 8.95, 8.14], [6.674, 5.241, 5.265], [6.084, 7.538, 23.9], [6.246, 7.23, 12.312], [10.04, 5.8, 24.273], [0.534, 5.445, 19.538], [7.602, 5.488, 14.467], [8.741, 2.256, 20.712], [1.982, 9.296, 24.32], [4.787, 9.287, 24.269], [2.301, 4.04, 22.496], [10.081, 4.052, 22.31], [3.628, 0.639, 18.581], [6.603, 3.742, 14.544], [1.983, 5.79, 24.314], [7.557, 0.542, 22.509], [6.083, 0.539, 23.896], [7.229, 9.292, 24.326], [9.508, 4.036, 20.04], [10.088, 0.543, 22.313], [4.99, 9.336, 15.558], [10.033, 2.303, 24.264], [2.307, 0.541, 22.505], [8.072, 0.262, 15.779], [4.838, 7.533, 22.311], [7.559, 7.546, 22.515], [2.519, 9.367, 18.916], [5.595, 6.451, 14.686], [3.535, 2.126, 20.728], [4.83, 4.037, 22.304], [1.977, 2.295, 24.315], [1.473, 7.799, 19.432], [5.049, 0.696, 20.199], [5.965, 2.367, 20.062], [1.904, 2.21, 18.225], [10.089, 7.557, 22.32], [7.925, 7.476, 15.003], [7.553, 4.047, 22.503], [3.421, 5.79, 22.787], [7.224, 2.292, 24.315], [8.671, 5.796, 22.799], [0.833, 4.044, 23.893], [9.224, 7.166, 16.535], [4.836, 0.534, 22.308], [9.184, 7.531, 18.514], [4.786, 5.783, 24.265], [5.011, 7.671, 20.21], [8.504, 0.221, 18.454], [-0.321, 7.331, 20.208], [5.389, 7.611, 16.506], [4.782, 2.291, 24.262], [7.085, 8.846, 17.329], [3.581, 9.294, 20.639], [0.839, 7.546, 23.903], [0.834, 0.544, 23.898], [3.899, 5.884, 20.585], [3.422, 9.291, 22.792], [7.229, 5.789, 24.324], [8.667, 2.296, 22.79], [5.454, 4.651, 18.514], [10.039, 9.304, 24.284], [3.417, 2.292, 22.785], [6.036, 0.726, 17.532], [9.343, 0.191, 13.604], [6.145, 9.419, 20.182], [4.317, 0.441, 16.598], [6.95, 6.157, 16.956], [6.079, 4.04, 23.892], [9.758, 0.68, 19.971], [8.675, 9.296, 22.804], [2.308, 7.543, 22.508], [4.572, 3.846, 20.164], [1.369, 4.152, 17.192], [9.172, 9.226, 20.6], [1.868, 8.161, 15.47], [7.994, 1.666, 13.656], [0.87, 9.15, 12.29], [8.917, 5.864, 20.788], [6.653, 6.752, 19.473], [4.337, 8.086, 18.33], [2.855, 3.827, 19.052], [8.408, 5.244, 12.647], [0.621, 3.645, 15.314], [4.688, 10.008, 13.62], [3.547, 2.362, 16.766], [8.144, 4.508, 18.687], [-0.18, 0.421, 15.407], [7.704, 8.662, 19.244], [2.671, 7.129, 10.708], [8.362, 9.223, 14.389], [9.292, 5.334, 15.593], [0.858, 6.822, 16.762], [2.95, 9.047, 10.895], [4.398, 3.377, 15.152], [3.472, 6.947, 16.165], [4.769, 1.391, 14.737], [3.187, 5.312, 11.053], [1.07, 0.247, 19.122], [10.174, 8.811, 15.697], [2.156, 5.734, 18.31], [0.213, 2.579, 19.256], [3.68, 1.122, 10.589], [0.924, 1.541, 12.547], [8.868, 2.297, 11.894]]}, "run_times": ["melt and quench of 2 cells with the learned potential PET-MAD, 64 runs (174 atoms): 2,159 to 5,844 s each on 4 vCPUs (AMD EPYC, Intel Xeon).", "r²SCAN relaxation, 128 runs (174 atoms): 508 to 2,954 s each on 16 vCPUs (AMD EPYC, Intel Xeon).", "HSE06 single point, 4 runs (174 atoms): 959 to 1,443 s each on 16 vCPUs (AMD EPYC)."]}